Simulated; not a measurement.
{"formula": "Na2CaMnAl2(PO4)2(OH)2F4", "space_group": "P-1", "property": "effective masses", "method": {"name": "r²SCAN+U without spin–orbit coupling or phonons, as the bare bands' conductivity masses, averaged over each edge's carriers at 300 K", "program": "The DFT code and BoltzTraP2 26.3.1"}, "notes": ["A carrier's mass is the harmonic mean over directions.", "The distance to the next band is the least at one k-point, among the states within 0.1 eV of the edge.", "The moments are held in their order, which a real crystal may have lost at 300 K. Another order, even of nearly the same energy, can halve or double a heavy mass.", "Values are capped at 50 mₑ. A heavier mass is only rough, and the interpolation's noise can make it far too light.", "These masses can depend strongly on the U, and with the same U two codes differed by a quarter in one of our tests. Real carriers in such a crystal may hop as small polarons, which are left out.", "The remaining notes are on the crystal's structure and ground state.", "In our tests on oxides of divalent Mn or Ni, the gap in r²SCAN with a U was mostly too narrow, by up to 1.8 eV.", "r²SCAN+U can choose the wrong magnetic order, or give one to a crystal that really has none."], "caution": "Some of these results are doubtful; see the notes after them.", "structure": {"cell": {"a": 5.438, "b": 6.825, "c": 7.137, "alpha": 89.68, "beta": 89.41, "gamma": 70.83}, "sites": [["Na", "2i", 0.0309, 0.4553, 0.7392], ["Ca", "1a", 0, 0, 0], ["Mn", "1b", 0, 0, 0.5], ["Al", "1e", 0.5, 0.5, 0], ["Al", "1h", 0.5, 0.5, 0.5], ["H", "2i", 0.4583, 0.7356, 0.2499], ["P", "2i", 0.4632, 0.1318, 0.2592], ["O", "2i", 0.2519, 0.0145, 0.7282], ["O", "2i", 0.2696, 0.0094, 0.2602], ["O", "2i", 0.3927, 0.2826, 0.4249], ["O", "2i", 0.4328, 0.2566, 0.0753], ["O", "2i", 0.4804, 0.416, 0.7511], ["F", "2i", 0.1477, 0.646, 0.9988], ["F", "2i", 0.1545, 0.6649, 0.5107]], "relaxed_in": "r²SCAN+U (U = 1.7 eV on Mn)", "starting_structure": "a calculated one from the Materials Project"}, "values": {"electron_mass_mₑ": 0.51, "electron_masses_by_direction_mₑ": {"at 4° from the normal to the bc plane": 0.49, "at 3° from [01−1]": 0.52, "at 3° from [011]": 0.53}, "electron_density_of_states_mass_mₑ": 0.51, "effective_density_of_conduction_states_at_300_K_per_cm3": 9e+18, "distance_to_the_next_conduction_band_of_its_spin_eV": 0.25, "hole_mass_mₑ": 34, "hole_masses_by_direction_mₑ": {"at 7° from [1−10]": 15, "at 15° from [111]": "over 50", "at 21° from [10−1]": "over 50"}, "hole_density_of_states_mass_mₑ": 12, "effective_density_of_valence_states_at_300_K_per_cm3": 1e+21, "distance_to_the_next_valence_band_of_its_spin_eV": 0.44}, "ground_state": {"method": "r²SCAN+U", "program": "dft", "energy_above_hull_meV_per_atom": 0, "magnetic_order": "antiferromagnetic"}, "notes_on_the_results": {"notes": ["Holes: 15.3 mₑ at 7° from [1−10], 77 at 15° from [111] and 110 at 21° from [10−1], with a harmonic mean of 34.3. Their density-of-states mass, with all bands and valleys, is 11.8 mₑ. At the edge's own wavevector, the next band of its spin lies 0.48 eV lower. Among the states within 0.1 eV of the edge, that vertical distance falls to about 0.44 eV.", "The magnetic cell is twice as large as the crystal's primitive cell. That folds the bands, so the next band can be the same one, brought from another wavevector."], "on_the_method": {"known_error": "We have no test on magnets or on bands as narrow as its holes', whose masses depend strongly on the functional and the U, and whose real carriers often hop as small polarons."}}, "run_times": {"this_property": ["r²SCAN+U single point with band energies, 5 runs (48 atoms, 90 k-points, spin-polarised): from 59 s (bands at 62 k-points) to 3.5 min (bands at 320 k-points) on 16 vCPUs, summing to 13 min.", "BoltzTraP2, band interpolation and Boltzmann transport (48 atoms, 10 bands, 377 irreducible k-points): 6 s on 4 vCPUs (Intel Xeon).", "Together these used 3.5 vCPU-hours."]}}